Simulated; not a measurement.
{"formula": "C11H9N3O2S", "space_group": "P2_1", "property": "band gap", "method": {"name": "HSE06, without phonons or spin–orbit coupling, but for the values that name the coupling", "program": "dft", "known_error": ""}, "notes": ["Coordinates of k are in the reciprocal axes of the conventional cell."], "structure": {"cell": {"a": 5.911, "b": 5.554, "c": 16.856, "beta": 92.42}, "sites": [["C", "2a", 0.0208, 0, 0.2025], ["C", "2a", 0.0945, 0.832, 0.1447], ["C", "2a", 0.1404, 0.4842, 0.0549], ["C", "2a", 0.2134, 1.0103, 0.4315], ["C", "2a", 0.2671, 0.8532, 0.3709], ["C", "2a", 0.2947, 0.8385, 0.1054], ["C", "2a", 0.3202, 0.6399, 0.0541], ["C", "2a", 0.3598, 0.2018, 0.4467], ["C", "2a", 0.4042, 0.5773, 0.6603], ["C", "2a", 0.4526, 0.7369, 0.5985], ["C", "2a", 0.4548, 0.8789, 0.3249], ["H", "2a", 0.0652, 0.9813, 0.4657], ["H", "2a", 0.1288, 0.1559, 0.2152], ["H", "2a", 0.1146, 0.3191, 0.0219], ["H", "2a", 0.1171, 0.7647, 0.6925], ["H", "2a", 0.327, 0.3262, 0.4945], ["H", "2a", 0.342, 0.8892, 0.5873], ["H", "2a", 0.419, 0.98, 0.1151], ["H", "2a", 0.4662, 0.6115, 0.0186], ["H", "2a", 0.4884, 0.7519, 0.2784], ["O", "2a", 0.0503, 0.1277, 0.6053], ["O", "2a", 0.1615, 0.5105, 0.3008], ["N", "2a", 0.1168, 0.6511, 0.3541], ["N", "2a", 0.1629, 0.461, 0.7607], ["N", "2a", 0.2192, 0.6202, 0.705], ["S", "2a", 0.0614, 0.0783, 0.8819]], "relaxed_in": "r²SCAN+rVV10", "starting_structure": "a measured one from the Crystallography Open Database"}, "values": {"band_gap_eV": 1.71, "gap_type": "indirect", "valence_top_at": "Γ", "conduction_bottom_at": "zone-boundary point k = (0.5, 0, −0.5)", "least_direct_gap_eV": 1.89, "least_direct_gap_at": "zone-boundary point k = (0.5, 0, −0.5)", "band_gap_with_spin_orbit_eV": 1.71}, "ground_state": {"method": "r²SCAN+rVV10", "program": "dft", "energy_above_hull_meV_per_atom": 389, "band_gap_eV": 1.0, "magnetic_order": "none"}, "notes_on_the_results": {"notes": ["Spin–orbit coupling doesn't change the gap in r²SCAN on this structure, and so is taken not to change HSE06's."]}, "run_times": {"this_property": ["HSE06 single point with band energies (52 atoms, 36 k-points, bands at 5 k-points): 43 s on 32 vCPUs (Intel Xeon).", "r²SCAN single point, 2 runs (52 atoms): 13 s (18 k-points) and 17 s (80 k-points) on 16 vCPUs.", "r²SCAN single point with band energies, 3 runs (52 atoms, 18 k-points): from 15 s (bands at 15 k-points) to 54 s (bands at 58 k-points) on 16 vCPUs (Intel Xeon), summing to 97 s.", "r²SCAN+SOC single point with band energies (52 atoms, 18 k-points, with a search for the band edges over many further k-points): 86 s on 16 vCPUs (AMD EPYC).", "Together these used 80 vCPU-minutes.", "Of these, the runs added for a study of the band edges with spin–orbit coupling (methods run: r²SCAN, r²SCAN+SOC) used 57 vCPU-minutes.", "A calculation may also rest on runs that weren't added for it."]}}